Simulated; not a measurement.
{"formula": "InGa14Sn", "space_group": "Amm2", "property": "Bader charges", "method": {"name": "r²SCAN, with Bader's analysis of the density", "program": "our DFT code", "known_error": "In our tests on over 100 crystals, our DFT code's and VASP's mean charges of an element differed by 0.01 e in the median, and by about 0.3 e at most, in perchlorates, where our DFT code's match a calculation with all the electrons."}, "notes": ["Sites are numbered by element in the order of the structure's list, and are given only where an element's atoms differ by 0.05 e or more.", "A Bader charge is not an oxidation state: in a salt it's usually smaller, and in an alloy it also counts how the atoms share the space.", "Our own script averages the atoms' charges, and gives any maximum of the density on a bond between two like atoms of a non-metal or metalloid to those atoms.", "Electrons between the atoms, as in an electride, count as an atom's unless the density has a maximum there.", "The values leave out spin–orbit coupling.", "The remaining notes are on the crystal's structure and ground state.", "r²SCAN puts grey tin, the reference for Sn, about 0.1 eV per atom too far below white tin, the metal (against the real difference in Mehl et al., arXiv:2010.07168). So a metal's formation energy can be about 0.1 eV too high for each Sn atom, as our fit to measured intermetallics also finds, with a wide scatter. That changes its energy above the hull only where elemental Sn is a competing phase."], "values": {"mean_charges_e": {"In": 0.26, "Ga": -0.03, "Sn": 0.1}, "charges_of_unlike_sites_e": {"Ga1": 0.06, "Ga2": 0.05, "Ga3": -0.06, "Ga4": -0.09, "Ga5": 0.03, "Ga6": 0.08, "Ga7": -0.09}, "mean_basin_volumes_Å3": {"In": 24.0, "Ga": 19.7, "Sn": 26.2}}, "structure": {"cell": {"a": 5.408, "b": 8.309, "c": 14.518}, "sites": [["In", "2a", 0, 0, 0], ["Ga", "2b", 0.5, 0, 0.1622], ["Ga", "2b", 0.5, 0, 0.6699], ["Ga", "4c", 0.2552, 0, 0.3239], ["Ga", "4c", 0.2535, 0, 0.8285], ["Ga", "4d", 0, 0.2513, 0.2544], ["Ga", "4e", 0.5, 0.2498, 0.9206], ["Ga", "8f", 0.2549, 0.2543, 0.0936], ["Sn", "2a", 0, 0, 0.4944]], "relaxed_in": "r²SCAN", "starting_structure": "a calculated one from the Alexandria database"}, "ground_state": {"method": "r²SCAN", "program": "our DFT code", "energy_above_hull_meV_per_atom": 99, "magnetic_order": "none"}, "run_times": {"this_property": ["Our DFT code, r²SCAN single point with Bader charges (16 atoms, 648 k-points): 64 s on 16 vCPUs (Intel Xeon)."]}}